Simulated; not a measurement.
{"subject": "A step of wet etching: the Si–N bond of Si(NH₂)₃–N(SiH₃)₂, attacked in water by NH₃, with 3 further water molecules", "context": "The cluster is a free molecule that stands for one site of silicon nitride, with no lattice to hold it. The etchant is met in ammonia and the SC-1 clean. Clusters and etchants are crossed systematically, so this needn't be a workable etch, and one step's rate isn't a film's etch rate.", "cluster_smiles": "N[Si:1](N)(N)[N:2]([SiH3])[SiH3]", "etchant_smiles": "[NH3:3]", "numbered_atoms": "1 is the centre, 2 leaves it, and 3 or an atom like it attacks. Protons on N, O, S and halogens are free to move, so the names are of the starting forms.", "total_charge": 0, "method": {"search": "A learned potential (OrbMol-v2), with a correction for the solvent that we fitted to DFT, searched at random for the complexes, intermediates and saddles, with protons passing directly or by way of the other molecules. It kept only paths on which the named etchant breaks the named bond, though a water may bind the centre too, and which leave the cluster's other bonds whole. So an attack by another of the molecules, on another bond or on a capping group may be faster. Most of that search ran on a quicker network that we taught to copy the potential, which then refined the lowest. All structures are closed shells, so no path by way of radicals, or of the solid's own electrons and holes, was searched.", "structures_and_vibrations": "B3LYP-D4 in PySCF, in a C-PCM continuum of water with SMD's radii (but at least 2 Å for metals), then converged the lowest candidates, followed each saddle downhill to both its ends by relaxations in short steps, and gave the vibrations, by differences of its forces. Its basis is def2-SVP on H to F, and def2-TZVP on heavier atoms without the main groups' f functions, with diffuse functions on N, chalcogens and halogens. Every structure, vibration and energy here is from DFT or beyond. ", "energies": "Final energies are single points by PySCF, in the def2-TZVPD basis with density fitting, in SMD's continuum of water at 25 °C, with SMD18's radii for Br and I and at least 2 Å for each metal. Elements past Kr have def2's scalar-relativistic core potentials, and there is no other relativity, no spin–orbit coupling and no counterpoise correction. The second continuum is C-PCM, with 1.2 times the van der Waals radii (1.32 Å for H, and at least 2.4 Å for metals) and no surface tensions. The values in a vacuum are on the same structures. There most ions with two or more negative charges don't bind their last electrons, which only the basis holds in. CCSD(T) is a composite estimate of its basis limit in a vacuum, with ωB97M-V's solvation energy added: Hartree–Fock in quadruple zeta, MP2's correlation extrapolated from triple and quadruple zeta (both by PySCF), and Psi4's DLPNO-CCSD(T) less its local MP2 in triple zeta, with its normal cut-offs, but for a tight one on pairs and looser ones on triples. The bases are jun-cc-pV(n+d)Z for H, B to F and Al to Cl, cc-pwCVnZ for the d block, and aug-cc-pwCVnZ less its highest diffuse shell for the heavier p block, with core potentials from Cu on. The d block's outer cores and the heavier p block's d shells are correlated, and other cores are frozen. On 14 small reactions of ours, the local approximation was 0.014 eV (0.6% of their mean size) from canonical CCSD(T) on average, and at most 0.04 eV (3%), and bound every complex a little too weakly.", "charges_and_bond_orders": "Charges, Wiberg's bond orders (both in intrinsic atomic orbitals) and frontier levels are ωB97M-V's in SMD. Atoms are numbered by their lines in that point's own structure, and angles are in degrees.", "free_energies": "A free energy adds to each method's energy the zero-point and thermal terms of a rigid rotor and harmonic oscillator, with Grimme's free-rotor entropy for soft modes, at 1 mol/L. Each state is the lowest arrangement that was found for it, with no symmetry number or entropy of conformers, so values are for one bond. Changes of conformer and of hydrogen bonds, the moves of protons away from an intermediate's centre or within the reactants' and products' complexes, and a metal's uptake of water are all taken to be fast.", "barriers_and_rates": "The barrier is the largest rise in free energy along the path, from the separate reactants, their complex, or any intermediate that is reached before that rise's top. B3LYP-D4, with estimated thermal terms, judges which minima off the path are so reached. But where such a minimum seemed deep enough to raise the barrier, and its way in lay within about 30 kJ/mol of that top, ωB97M-V at 25 °C settles it for all methods. Every method's barrier is along the path that is lowest by ωB97M-V, which needn't be its own lowest. Rates are Eyring's, with no tunnelling or recrossing. The continuum is that of pure water at 25 °C at every temperature, which is a rough stand-in for a hot or concentrated bath, and its own entropy is counted in the energy. Bringing molecules together costs a gas's entropy here, so a barrier from the separate reactants probably grows too fast with temperature, by roughly 15 kJ/mol in 100 K, and these rates give no reliable activation energy."}, "known_errors": "These calculations missed their check against measurements, in every method. On 31 measured rates of molecules in water, ωB97M-V's barriers are 13 kJ/mol (17%) off on average, which is over a hundredfold in rate. It orders 49 of 53 clearly different pairs of molecules' rates rightly, but its differences are about as far off as the measured ones are large. Against 19 etch rates of Si, Ge and their compounds, each taken as one site's barrier, it's 27 kJ/mol (30%) off, and orders only 16 of 21 clear pairs rightly, so it doesn't predict selectivities. Its 22 activation energies are 30 kJ/mol (51%) too low on average. No molecule tested an oxidation, fluoride's attack on Si, or any bond of Si or Ge but Si–O, and nothing tested HfO₂, ZrO₂, a low-k film or any III–V compound but AlN. For Si–N bonds, ωB97M-V's barriers are 38 kJ/mol (40%) too low on average against six etch rates of silicon nitride, and they wrongly make it faster than silica in dilute HF. In our own tests, three new searches in place of the one, with an earlier and less thorough way of following them up, moved 102 barriers by 4 kJ/mol (6%) on average, 13 of them by over 10, and by at most 26. Converging and vibrating the structures again in a triple-zeta basis on every atom moved 21 smaller cases' barriers by 1.2 kJ/mol (1.4%) on average, and by at most 4. The forces leave out the grid's response. Adding it, on a finer grid, moved 34 structures' free energies by 0.3 kJ/mol on average (0.4% of a typical barrier), and by at most 3.", "separate_reactants": {"about": "The zero of every level is the cluster alone at 1 mol/L, and the etchant together with its waters at 1 mol/L, each in the continuum.", "cluster": {"centre": "Si2", "centre's_charge": 1.73, "centre's_neighbours": [{"atoms": "Si2–N5", "group": "N(Si)(Si), which leaves", "length_ang": 1.753, "bond_order": 0.69, "charge": -1.33, "hydrogen_bonds_accepted": 0}, {"atoms": "Si2–N1", "group": "NH₂", "length_ang": 1.714, "bond_order": 0.82, "charge": -1.05, "hydrogen_bonds_accepted": 0, "angle_from_the_leaving_atom": 118}, {"atoms": "Si2–N3", "group": "NH₂", "length_ang": 1.719, "bond_order": 0.8, "charge": -1.04, "hydrogen_bonds_accepted": 0, "angle_from_the_leaving_atom": 104}, {"atoms": "Si2–N4", "group": "NH₂", "length_ang": 1.718, "bond_order": 0.8, "charge": -1.04, "hydrogen_bonds_accepted": 0, "angle_from_the_leaving_atom": 104}], "highest_filled_eV": -9.353, "lowest_empty_eV": 0.843}, "etchant_with_its_waters": {"molecules": "NH₃ + 3 H₂O", "highest_filled_eV": -10.594, "imaginary_modes_counted_as_real_per_cm": ["14i"]}}, "mechanism": "associative: the centre takes a new group, and the bond breaks afterwards", "lowest_path_found": [{"point": "the reactants' complex", "molecules": "Si₃H₁₂N₄ + NH₃ + 3 H₂O", "free_energy_at_25_C_kJ_per_mol": {"ωB97M-V": 22.0, "PBE0-D3(BJ)": 15.0, "r²SCAN-D4": 16.7, "LC-ωPBE-D3(BJ)": 19.9, "ωB97M-V in C-PCM": 30.3}, "energy_without_thermal_terms_by_ωB97M-V_kJ_per_mol": -40.6, "centre": "Si2", "centre's_charge": 1.73, "centre's_neighbours": [{"atoms": "Si2–N5", "group": "N(Si)(Si), which leaves", "length_ang": 1.742, "bond_order": 0.73, "charge": -1.33, "hydrogen_bonds_accepted": 0}, {"atoms": "Si2–N1", "group": "NH₂", "length_ang": 1.736, "bond_order": 0.76, "charge": -1.0, "hydrogen_bonds_accepted": 1, "angle_from_the_leaving_atom": 105}, {"atoms": "Si2–N3", "group": "NH₂", "length_ang": 1.727, "bond_order": 0.78, "charge": -1.01, "hydrogen_bonds_accepted": 1, "angle_from_the_leaving_atom": 118}, {"atoms": "Si2–N4", "group": "NH₂", "length_ang": 1.711, "bond_order": 0.83, "charge": -1.03, "hydrogen_bonds_accepted": 0, "angle_from_the_leaving_atom": 106}]}, {"point": "saddle 1", "what": "Between the two ends of its descents, Si2–O9 forms and H31 moves from O9 to O10.", "unstable_mode_per_cm": "89i", "that_mode_mostly_changes": ["Si2–O9"], "free_energy_at_25_C_kJ_per_mol": {"ωB97M-V": 93.1, "PBE0-D3(BJ)": 88.0, "r²SCAN-D4": 83.6, "LC-ωPBE-D3(BJ)": 89.2, "ωB97M-V in C-PCM": 101.7}, "energy_without_thermal_terms_by_ωB97M-V_kJ_per_mol": 38.2, "centre": "Si2", "centre's_charge": 1.73, "centre's_neighbours": [{"atoms": "Si2–N5", "group": "N(Si)(Si), which leaves", "length_ang": 1.731, "bond_order": 0.73, "charge": -1.33, "hydrogen_bonds_accepted": 0}, {"atoms": "Si2–N1", "group": "NH₂", "length_ang": 1.703, "bond_order": 0.84, "charge": -1.03, "hydrogen_bonds_accepted": 0, "angle_from_the_leaving_atom": 111}, {"atoms": "Si2–N3", "group": "NH₂", "length_ang": 1.694, "bond_order": 0.86, "charge": -1.04, "hydrogen_bonds_accepted": 0, "angle_from_the_leaving_atom": 112}, {"atoms": "Si2–N4", "group": "NH₃", "length_ang": 1.859, "bond_order": 0.55, "charge": -0.79, "hydrogen_bonds_accepted": 0, "angle_from_the_leaving_atom": 104}, {"atoms": "Si2–O9", "group": "OH₂", "length_ang": 2.631, "bond_order": 0.12, "charge": -0.82, "hydrogen_bonds_accepted": 0, "angle_from_the_leaving_atom": 83}], "other_changing_bonds": [{"atoms": "O9–H31", "length_ang": 1.031, "bond_order": 0.65}, {"atoms": "O10–H31", "length_ang": 1.528, "bond_order": 0.21}]}, {"point": "intermediate 1", "what": "an adduct", "molecules": "Si₃H₁₄N₄O + NH₃ + 2 H₂O", "free_energy_at_25_C_kJ_per_mol": {"ωB97M-V": 5.0, "PBE0-D3(BJ)": 3.8, "r²SCAN-D4": -1.2, "LC-ωPBE-D3(BJ)": 3.6, "ωB97M-V in C-PCM": 15.2}, "energy_without_thermal_terms_by_ωB97M-V_kJ_per_mol": -65.0, "centre": "Si2", "centre's_charge": 1.72, "centre's_neighbours": [{"atoms": "Si2–N5", "group": "N(Si)(Si), which leaves", "length_ang": 1.826, "bond_order": 0.6, "charge": -1.32, "hydrogen_bonds_accepted": 0}, {"atoms": "Si2–N1", "group": "NH₂", "length_ang": 1.753, "bond_order": 0.74, "charge": -1.0, "hydrogen_bonds_accepted": 1, "angle_from_the_leaving_atom": 96}, {"atoms": "Si2–N3", "group": "NH₂", "length_ang": 1.754, "bond_order": 0.74, "charge": -1.0, "hydrogen_bonds_accepted": 1, "angle_from_the_leaving_atom": 96}, {"atoms": "Si2–N4", "group": "NH₃", "length_ang": 2.176, "bond_order": 0.32, "charge": -0.77, "hydrogen_bonds_accepted": 0, "angle_from_the_leaving_atom": 179}, {"atoms": "Si2–O9", "group": "OH", "length_ang": 1.658, "bond_order": 0.73, "charge": -0.92, "hydrogen_bonds_accepted": 0, "angle_from_the_leaving_atom": 94}]}, {"point": "saddle 2", "what": "Between the two ends of its descents, Si2–N8 forms.", "unstable_mode_per_cm": "124i", "that_mode_mostly_changes": ["Si2–N8"], "free_energy_at_25_C_kJ_per_mol": {"ωB97M-V": 65.7, "PBE0-D3(BJ)": 68.3, "r²SCAN-D4": 63.1, "LC-ωPBE-D3(BJ)": 65.3, "ωB97M-V in C-PCM": 74.6}, "energy_without_thermal_terms_by_ωB97M-V_kJ_per_mol": -6.7, "note": "By ωB97M-V, with the thermal terms, it lies under a neighbouring minimum, and so is no barrier from that side.", "centre": "Si2", "centre's_charge": 1.69, "centre's_neighbours": [{"atoms": "Si2–N5", "group": "N(Si)(Si), which leaves", "length_ang": 1.812, "bond_order": 0.6, "charge": -1.32, "hydrogen_bonds_accepted": 0}, {"atoms": "Si2–N1", "group": "NH₂", "length_ang": 1.772, "bond_order": 0.72, "charge": -1.0, "hydrogen_bonds_accepted": 0, "angle_from_the_leaving_atom": 100}, {"atoms": "Si2–N3", "group": "NH₂", "length_ang": 1.817, "bond_order": 0.66, "charge": -0.98, "hydrogen_bonds_accepted": 1, "angle_from_the_leaving_atom": 102}, {"atoms": "Si2–N4", "group": "NH₃", "length_ang": 2.022, "bond_order": 0.41, "charge": -0.74, "hydrogen_bonds_accepted": 0, "angle_from_the_leaving_atom": 90}, {"atoms": "Si2–N8", "group": "NH₃", "length_ang": 2.547, "bond_order": 0.18, "charge": -0.81, "hydrogen_bonds_accepted": 0, "angle_from_the_leaving_atom": 170}, {"atoms": "Si2–O9", "group": "OH", "length_ang": 1.743, "bond_order": 0.59, "charge": -0.86, "hydrogen_bonds_accepted": 1, "angle_from_the_leaving_atom": 97}]}, {"point": "intermediate 2", "what": "an adduct", "molecules": "Si₃H₁₇N₅O + 2 H₂O", "free_energy_at_25_C_kJ_per_mol": {"ωB97M-V": 67.9, "PBE0-D3(BJ)": 64.6, "r²SCAN-D4": 58.9, "LC-ωPBE-D3(BJ)": 63.9, "ωB97M-V in C-PCM": 77.4}, "energy_without_thermal_terms_by_ωB97M-V_kJ_per_mol": -20.5, "centre": "Si2", "centre's_charge": 1.67, "centre's_neighbours": [{"atoms": "Si2–N5", "group": "N(Si)(Si), which leaves", "length_ang": 1.863, "bond_order": 0.57, "charge": -1.31, "hydrogen_bonds_accepted": 0}, {"atoms": "Si2–N1", "group": "NH₂", "length_ang": 1.827, "bond_order": 0.64, "charge": -0.98, "hydrogen_bonds_accepted": 1, "angle_from_the_leaving_atom": 98}, {"atoms": "Si2–N3", "group": "NH₂", "length_ang": 1.833, "bond_order": 0.63, "charge": -0.97, "hydrogen_bonds_accepted": 1, "angle_from_the_leaving_atom": 99}, {"atoms": "Si2–N4", "group": "NH₃", "length_ang": 2.041, "bond_order": 0.4, "charge": -0.74, "hydrogen_bonds_accepted": 0, "angle_from_the_leaving_atom": 88}, {"atoms": "Si2–N8", "group": "NH₃", "length_ang": 2.078, "bond_order": 0.38, "charge": -0.75, "hydrogen_bonds_accepted": 0, "angle_from_the_leaving_atom": 168}, {"atoms": "Si2–O9", "group": "OH", "length_ang": 1.766, "bond_order": 0.56, "charge": -0.92, "hydrogen_bonds_accepted": 0, "angle_from_the_leaving_atom": 90}]}, {"point": "saddle 3", "what": "Between the two ends of its descents, Si2–N5 breaks and H28 moves from O9 to N5.", "unstable_mode_per_cm": "128i", "that_mode_mostly_changes": ["Si2–N5", "N5–H28"], "free_energy_at_25_C_kJ_per_mol": {"ωB97M-V": 117.5, "PBE0-D3(BJ)": 112.4, "r²SCAN-D4": 105.0, "LC-ωPBE-D3(BJ)": 118.8, "ωB97M-V in C-PCM": 131.3}, "energy_without_thermal_terms_by_ωB97M-V_kJ_per_mol": 33.3, "centre": "Si2", "centre's_charge": 1.72, "centre's_neighbours": [{"atoms": "Si2–N5", "group": "N(Si)(Si), which leaves", "length_ang": 2.676, "bond_order": 0.16, "charge": -1.39, "hydrogen_bonds_accepted": 0}, {"atoms": "Si2–N1", "group": "NH₂", "length_ang": 1.769, "bond_order": 0.74, "charge": -0.98, "hydrogen_bonds_accepted": 1, "angle_from_the_leaving_atom": 84}, {"atoms": "Si2–N3", "group": "NH₃", "length_ang": 1.962, "bond_order": 0.45, "charge": -0.74, "hydrogen_bonds_accepted": 0, "angle_from_the_leaving_atom": 84}, {"atoms": "Si2–N4", "group": "NH₃", "length_ang": 1.986, "bond_order": 0.43, "charge": -0.75, "hydrogen_bonds_accepted": 0, "angle_from_the_leaving_atom": 85}, {"atoms": "Si2–N8", "group": "NH₂", "length_ang": 1.768, "bond_order": 0.71, "charge": -1.0, "hydrogen_bonds_accepted": 1, "angle_from_the_leaving_atom": 173}, {"atoms": "Si2–O9", "group": "OH", "length_ang": 1.699, "bond_order": 0.67, "charge": -0.92, "hydrogen_bonds_accepted": 0, "angle_from_the_leaving_atom": 75}], "other_changing_bonds": [{"atoms": "N5–H28", "length_ang": 2.17, "bond_order": 0}]}, {"point": "the products' complex", "molecules": "SiH₁₀N₄O + Si₂H₇N + 2 H₂O", "free_energy_at_25_C_kJ_per_mol": {"ωB97M-V": 27.7, "PBE0-D3(BJ)": 23.8, "r²SCAN-D4": 13.6, "LC-ωPBE-D3(BJ)": 26.2, "ωB97M-V in C-PCM": 40.5}, "energy_without_thermal_terms_by_ωB97M-V_kJ_per_mol": -49.0, "centre": "Si2", "centre's_charge": 1.71, "centre's_neighbours": [{"atoms": "Si2–N5", "group": "NH(Si)(Si), which leaves", "length_ang": 3.635, "bond_order": 0, "charge": -1.21, "hydrogen_bonds_accepted": 0}, {"atoms": "Si2–N1", "group": "NH₂", "length_ang": 1.736, "bond_order": 0.78, "charge": -1.04, "hydrogen_bonds_accepted": 0}, {"atoms": "Si2–N3", "group": "NH₃", "length_ang": 2.016, "bond_order": 0.4, "charge": -0.76, "hydrogen_bonds_accepted": 0}, {"atoms": "Si2–N4", "group": "NH₃", "length_ang": 2.028, "bond_order": 0.39, "charge": -0.75, "hydrogen_bonds_accepted": 0}, {"atoms": "Si2–N8", "group": "NH₂", "length_ang": 1.765, "bond_order": 0.72, "charge": -1.01, "hydrogen_bonds_accepted": 1}, {"atoms": "Si2–O9", "group": "O", "length_ang": 1.608, "bond_order": 0.9, "charge": -1.12, "hydrogen_bonds_accepted": 2}]}], "barrier": {"at_25_C_kJ_per_mol": {"ωB97M-V": 117.5, "PBE0-D3(BJ)": 113.6, "r²SCAN-D4": 112.6, "LC-ωPBE-D3(BJ)": 121.9, "ωB97M-V in C-PCM": 131.3}, "range_over_the_methods_kJ_per_mol": 18.7, "that_range_as_percent_of_ωB97M-V's_barrier": 16, "by_ωB97M-V_it_runs": "from the separate reactants to saddle 3", "its_parts_by_ωB97M-V_kJ_per_mol": {"energy_in_a_vacuum": 71.7, "the_continuum": -38.4, "zero_point_energy": 24.1, "thermal_enthalpy": -6.8, "minus_T_times_entropy": 66.9}, "the_same_rise_by_the_structures'_B3LYP-D4_kJ_per_mol": 138.5}, "rates": [{"celsius": 25, "barrier_by_ωB97M-V_kJ_per_mol": 117.5, "log10_of_the_rate_per_second_with_1_mol_per_L_of_etchant": {"ωB97M-V": -7.8, "PBE0-D3(BJ)": -7.1, "r²SCAN-D4": -6.9, "LC-ωPBE-D3(BJ)": -8.6, "ωB97M-V in C-PCM": -10.2}, "log10_of_the_dilute_rate_constant_from_the_separate_reactants_by_ωB97M-V_L_per_mol_s": -7.8}, {"celsius": 80, "barrier_by_ωB97M-V_kJ_per_mol": 129.9, "log10_of_the_rate_per_second_with_1_mol_per_L_of_etchant": {"ωB97M-V": -6.3, "PBE0-D3(BJ)": -5.6, "r²SCAN-D4": -4.5, "LC-ωPBE-D3(BJ)": -6.5, "ωB97M-V in C-PCM": -8.4}}], "another_path": {"mechanism": "associative: the centre takes a new group, and the bond breaks afterwards", "points": ["the reactants' complex", {"point": "saddle 4", "what": "Between the two ends of its descents, Si2–N8 forms.", "unstable_mode_per_cm": "102i", "that_mode_mostly_changes": ["Si2–N8"], "free_energy_at_25_C_kJ_per_mol": {"ωB97M-V": 62.0, "PBE0-D3(BJ)": 56.0, "r²SCAN-D4": 55.9, "LC-ωPBE-D3(BJ)": 59.8, "ωB97M-V in C-PCM": 70.8}, "energy_without_thermal_terms_by_ωB97M-V_kJ_per_mol": -15.2, "note": "By ωB97M-V, with the thermal terms, it lies under a neighbouring minimum, and so is no barrier from that side.", "centre": "Si2", "centre's_charge": 1.69, "centre's_neighbours": [{"atoms": "Si2–N5", "group": "N(Si)(Si), which leaves", "length_ang": 1.767, "bond_order": 0.67, "charge": -1.33, "hydrogen_bonds_accepted": 0}, {"atoms": "Si2–N1", "group": "NH₂", "length_ang": 1.735, "bond_order": 0.79, "charge": -0.99, "hydrogen_bonds_accepted": 1, "angle_from_the_leaving_atom": 114}, {"atoms": "Si2–N3", "group": "NH₂", "length_ang": 1.737, "bond_order": 0.79, "charge": -0.99, "hydrogen_bonds_accepted": 1, "angle_from_the_leaving_atom": 114}, {"atoms": "Si2–N4", "group": "NH₂", "length_ang": 1.784, "bond_order": 0.69, "charge": -0.99, "hydrogen_bonds_accepted": 1, "angle_from_the_leaving_atom": 106}, {"atoms": "Si2–N8", "group": "NH₃", "length_ang": 2.44, "bond_order": 0.2, "charge": -0.8, "hydrogen_bonds_accepted": 0, "angle_from_the_leaving_atom": 84}]}, {"point": "intermediate 3", "what": "an adduct", "molecules": "Si₃H₁₅N₅ + 3 H₂O", "free_energy_at_25_C_kJ_per_mol": {"ωB97M-V": 63.4, "PBE0-D3(BJ)": 55.0, "r²SCAN-D4": 54.8, "LC-ωPBE-D3(BJ)": 58.6, "ωB97M-V in C-PCM": 73.3}, "energy_without_thermal_terms_by_ωB97M-V_kJ_per_mol": -17.2, "centre": "Si2", "centre's_charge": 1.67, "centre's_neighbours": [{"atoms": "Si2–N5", "group": "N(Si)(Si), which leaves", "length_ang": 1.782, "bond_order": 0.65, "charge": -1.33, "hydrogen_bonds_accepted": 0}, {"atoms": "Si2–N1", "group": "NH₂", "length_ang": 1.745, "bond_order": 0.78, "charge": -0.98, "hydrogen_bonds_accepted": 1, "angle_from_the_leaving_atom": 114}, {"atoms": "Si2–N3", "group": "NH₂", "length_ang": 1.745, "bond_order": 0.78, "charge": -0.99, "hydrogen_bonds_accepted": 1, "angle_from_the_leaving_atom": 115}, {"atoms": "Si2–N4", "group": "NH₂", "length_ang": 1.809, "bond_order": 0.66, "charge": -0.99, "hydrogen_bonds_accepted": 1, "angle_from_the_leaving_atom": 103}, {"atoms": "Si2–N8", "group": "NH₃", "length_ang": 2.203, "bond_order": 0.3, "charge": -0.77, "hydrogen_bonds_accepted": 0, "angle_from_the_leaving_atom": 86}]}, {"point": "saddle 5", "what": "Between the two ends of its descents, Si2–N5 breaks.", "unstable_mode_per_cm": "66i", "that_mode_mostly_changes": ["Si2–N5"], "free_energy_at_25_C_kJ_per_mol": {"ωB97M-V": 124.4, "PBE0-D3(BJ)": 118.2, "r²SCAN-D4": 113.8, "LC-ωPBE-D3(BJ)": 125.4, "ωB97M-V in C-PCM": 137.7}, "energy_without_thermal_terms_by_ωB97M-V_kJ_per_mol": 62.7, "centre": "Si2", "centre's_charge": 1.74, "centre's_neighbours": [{"atoms": "Si2–N5", "group": "N(Si)(Si), which leaves", "length_ang": 2.884, "bond_order": 0.09, "charge": -1.37, "hydrogen_bonds_accepted": 1}, {"atoms": "Si2–N1", "group": "NH₂", "length_ang": 1.698, "bond_order": 0.84, "charge": -1.04, "hydrogen_bonds_accepted": 0, "angle_from_the_leaving_atom": 84}, {"atoms": "Si2–N3", "group": "NH₂", "length_ang": 1.727, "bond_order": 0.79, "charge": -1.0, "hydrogen_bonds_accepted": 1, "angle_from_the_leaving_atom": 80}, {"atoms": "Si2–N4", "group": "NH₂", "length_ang": 1.698, "bond_order": 0.87, "charge": -1.02, "hydrogen_bonds_accepted": 0, "angle_from_the_leaving_atom": 80}, {"atoms": "Si2–N8", "group": "NH₃", "length_ang": 1.876, "bond_order": 0.53, "charge": -0.78, "hydrogen_bonds_accepted": 0, "angle_from_the_leaving_atom": 174}]}, "the products' complex"], "barrier_at_25_C_kJ_per_mol": {"ωB97M-V": 124.4, "PBE0-D3(BJ)": 119.5, "r²SCAN-D4": 121.5, "LC-ωPBE-D3(BJ)": 128.5, "ωB97M-V in C-PCM": 137.7}}, "other_minima": [{"point": "intermediate 4", "what": "an adduct", "molecules": "Si₃H₁₄N₄O + NH₃ + 2 H₂O", "free_energy_at_25_C_kJ_per_mol": {"ωB97M-V": 1.5, "PBE0-D3(BJ)": -1.3, "r²SCAN-D4": -7.7, "LC-ωPBE-D3(BJ)": -3.0, "ωB97M-V in C-PCM": 17.9}, "energy_without_thermal_terms_by_ωB97M-V_kJ_per_mol": -72.4, "centre": "Si2", "centre's_charge": 1.71, "centre's_neighbours": [{"atoms": "Si2–N5", "group": "N(Si)(Si), which leaves", "length_ang": 1.778, "bond_order": 0.62, "charge": -1.35, "hydrogen_bonds_accepted": 0}, {"atoms": "Si2–N1", "group": "NH₃", "length_ang": 2.036, "bond_order": 0.39, "charge": -0.75, "hydrogen_bonds_accepted": 0, "angle_from_the_leaving_atom": 90}, {"atoms": "Si2–N3", "group": "NH₂", "length_ang": 1.723, "bond_order": 0.81, "charge": -1.03, "hydrogen_bonds_accepted": 0, "angle_from_the_leaving_atom": 114}, {"atoms": "Si2–N4", "group": "NH₃", "length_ang": 2.026, "bond_order": 0.39, "charge": -0.75, "hydrogen_bonds_accepted": 0, "angle_from_the_leaving_atom": 91}, {"atoms": "Si2–O9", "group": "O", "length_ang": 1.599, "bond_order": 0.94, "charge": -1.07, "hydrogen_bonds_accepted": 2, "angle_from_the_leaving_atom": 116}], "imaginary_modes_counted_as_real_per_cm": ["10i"]}], "net_reaction": {"about": "That bond's reaction with the neutral reagent, between separate molecules in the continuum with no explicit water, each at 1 mol/L but for water, which is pure. Against eight measured equilibria, ωB97M-V's net reactions are 28 kJ/mol (109%) too favourable for the four in which HF replaces a borate's OH, and 6 (47%) off on average for the rest.", "smiles": "N + N[Si](N)(N)N([SiH3])[SiH3] >> N[Si](N)(N)N + [SiH3]N[SiH3]", "free_energy_at_25_C_kJ_per_mol": {"ωB97M-V": 11.4, "PBE0-D3(BJ)": 12.9, "r²SCAN-D4": 10.6, "LC-ωPBE-D3(BJ)": 15.4, "CCSD(T)": 10.7, "ωB97M-V in C-PCM": 11.5}, "energy_without_thermal_terms_by_ωB97M-V_kJ_per_mol": 25.3}, "other_saddles_or_held_points": {"about": "These are the structures' own B3LYP-D4 energies, with no thermal terms, above the reactants' complex. None is on the paths above.", "list": [{"between": ["intermediate 4", "intermediate 1"], "is_a_saddle": true, "energy_kJ_per_mol": 25.2, "changing_bonds_ang": ["N–H 1.24", "O–H 1.03", "O–H 1.56", "O–H 1.28"]}, {"between": ["the products' complex", "an adduct"], "is_a_saddle": true, "energy_kJ_per_mol": 106.2, "changing_bonds_ang": ["Si–N 2.49"]}, {"between": ["intermediate 2", "an adduct"], "is_a_saddle": true, "energy_kJ_per_mol": 106.7, "changing_bonds_ang": ["N–H 1.21", "O–H 1.33"]}]}, "starts_in_the_search": 8424, "series": ["Si–N(SiH₃)₂, with NH₂ or OH on the centre, in which what changes is the number of OH groups on the centre", "Si–N(SiH₃)₂, with NH₂ or F on the centre, in which what changes is the number of F groups on the centre", "Si(NH₂)₃ bound to N, in which what changes is the group that leaves", "Si(NH₂)₃ bound to SiH₃ through a bridge, in which what changes is the bridge", "Si(NH₂)₃–N(SiH₃)₂ with each etchant"], "structures_ang": {"the separate cluster": ["N 1.807 -1.118 0.863", "Si 0.476 -0.040 0.820", "N 1.180 1.517 1.002", "N -0.638 -0.689 1.956", "N -0.447 0.081 -0.665", "Si -1.771 -1.019 -0.920", "Si 0.114 1.170 -1.901", "H 1.645 -2.122 0.871", "H 2.655 -0.896 0.346", "H 0.599 2.352 0.958", "H 1.931 1.647 1.678", "H -1.552 -0.261 2.090", "H -0.289 -1.055 2.839", "H -2.937 -0.713 -0.053", "H -2.219 -0.906 -2.331", "H -1.373 -2.428 -0.673", "H -0.627 0.890 -3.157", "H -0.118 2.595 -1.552", "H 1.563 0.993 -2.170"], "the reactants' complex": ["N 1.072 0.447 -0.015", "Si -0.209 -0.548 0.604", "N -1.611 0.043 -0.213", "N -0.227 -2.234 0.317", "N -0.136 -0.352 2.333", "Si 0.306 1.198 2.999", "Si -0.671 -1.669 3.345", "N 1.330 -1.576 -3.063", "O -0.318 2.645 -3.120", "O 0.468 3.175 -0.454", "O -1.001 -0.052 -3.024", "H 1.214 0.389 -1.025", "H 1.982 0.356 0.437", "H -2.489 -0.446 -0.040", "H -1.778 1.048 -0.171", "H 0.505 -2.837 0.686", "H -0.555 -2.583 -0.581", "H -0.055 1.234 4.436", "H -0.414 2.290 2.297", "H 1.763 1.461 2.877", "H -2.050 -2.103 3.006", "H 0.225 -2.848 3.245", "H -0.661 -1.204 4.753", "H 1.289 -2.267 -2.310", "H 2.178 -1.026 -2.907", "H 1.475 -2.096 -3.932", "H -0.076 2.855 -2.192", "H -0.546 1.684 -3.106", "H 0.673 2.240 -0.188", "H -0.251 3.445 0.136", "H -1.269 -0.074 -2.073", "H -0.162 -0.596 -3.058"], "saddle 1": ["N -0.975 1.622 -1.194", "Si -0.517 0.261 -0.280", "N 0.849 -0.723 -0.471", "N -1.789 -0.920 -0.946", "N -0.955 0.441 1.385", "Si -2.082 1.697 1.813", "Si -0.231 -0.642 2.542", "N -1.179 -1.423 -3.656", "O 1.358 1.997 0.345", "O 3.437 0.511 0.322", "O 3.845 -1.801 1.440", "H -1.500 1.518 -2.060", "H -0.379 2.443 -1.207", "H 0.835 -1.506 -1.119", "H 1.801 -0.390 -0.277", "H -1.790 -1.812 -0.439", "H -2.742 -0.549 -0.877", "H -2.435 1.540 3.246", "H -3.327 1.601 1.011", "H -1.512 3.055 1.624", "H 1.232 -0.431 2.675", "H -0.856 -0.394 3.864", "H -0.463 -2.061 2.174", "H 3.698 -0.895 0.993", "H -1.608 -1.144 -1.979", "H -1.984 -1.402 -4.287", "H -0.726 -2.330 -3.792", "H 1.209 2.250 1.267", "H 4.052 0.720 -0.396", "H 3.021 -1.969 1.920", "H 2.235 1.453 0.352", "H -0.523 -0.715 -3.994"], "intermediate 1": ["N -0.642 0.847 1.107", "Si 0.402 0.040 -0.048", "N 2.145 0.191 0.074", "N 0.521 2.024 -0.936", "N 0.290 -1.615 0.715", "Si -0.686 -2.783 -0.099", "Si 1.112 -1.989 2.181", "N -1.716 1.132 -3.183", "O -0.286 -0.450 -1.474", "O -3.269 0.556 0.113", "O 2.796 1.623 2.429", "H -0.758 0.378 2.003", "H -0.546 1.848 1.270", "H 2.551 1.082 1.631", "H 2.665 -0.686 0.077", "H 0.983 2.000 -1.849", "H 1.044 2.688 -0.359", "H -2.090 -2.346 -0.325", "H -0.767 -3.992 0.773", "H -0.141 -3.266 -1.396", "H 1.069 -0.838 3.124", "H 2.554 -2.315 1.984", "H 0.496 -3.157 2.861", "H -2.188 1.924 -2.740", "H -0.402 2.435 -1.090", "H -1.173 1.514 -3.961", "H -2.451 0.554 -3.598", "H -0.783 0.179 -2.079", "H 2.255 1.250 3.141", "H -3.284 -0.336 -0.264", "H -2.336 0.662 0.448", "H 2.635 0.848 -0.530"], "saddle 2": ["N -0.453 -1.872 -0.950", "Si 0.013 -0.370 -0.133", "N 1.570 -1.047 0.515", "N -1.454 0.536 -1.189", "N -1.079 -0.461 1.310", "Si -2.027 -1.890 1.472", "Si -1.047 0.812 2.464", "N 1.268 0.036 -2.312", "O 0.557 1.264 0.134", "O 4.002 -0.420 -0.561", "O -0.386 3.728 -0.436", "H -1.006 -1.836 -1.803", "H -0.044 2.821 -0.220", "H 3.930 0.478 -0.918", "H 1.746 -0.718 1.466", "H -1.173 0.790 -2.139", "H -1.751 1.401 -0.733", "H -3.047 -2.079 0.405", "H -1.248 -3.151 1.598", "H -2.804 -1.775 2.743", "H -1.919 0.456 3.618", "H -1.559 2.110 1.943", "H 0.307 1.069 3.030", "H 1.746 0.937 -2.384", "H -2.287 -0.052 -1.269", "H 0.712 -0.074 -3.163", "H 1.991 -0.684 -2.340", "H 1.512 1.326 0.270", "H -0.992 3.933 0.290", "H 3.076 -0.632 -0.205", "H 0.276 -2.570 -1.079", "H 1.570 -2.067 0.578"], "intermediate 2": ["N -0.284 1.283 0.927", "Si 0.117 0.023 -0.334", "N -1.012 -1.187 0.455", "N 1.183 1.442 -1.343", "N 1.732 -0.572 0.377", "Si 2.423 -1.960 -0.373", "Si 2.460 0.193 1.724", "N -1.436 0.829 -1.456", "O 0.383 -0.989 -1.756", "O -3.624 -0.837 0.025", "O -3.027 1.661 1.280", "H -0.145 0.974 1.889", "H 0.169 2.193 0.847", "H -2.629 -1.051 0.195", "H -0.733 -2.150 0.257", "H 0.670 2.281 -1.630", "H 1.575 1.031 -2.193", "H 1.520 -3.140 -0.460", "H 3.560 -2.421 0.485", "H 3.036 -1.743 -1.712", "H 2.715 1.645 1.491", "H 3.780 -0.421 2.033", "H 1.656 0.114 2.979", "H -2.288 0.273 -1.349", "H 1.974 1.765 -0.782", "H -1.684 1.782 -1.180", "H -1.222 0.843 -2.456", "H -0.333 -1.613 -1.932", "H -3.390 0.832 0.903", "H -4.123 -1.536 0.472", "H -2.038 1.561 1.140", "H -0.982 -1.107 1.473"], "saddle 3": ["N -0.303 1.075 0.915", "Si -0.226 0.213 -0.628", "N -0.936 -1.354 0.316", "N 0.849 1.685 -1.416", "N 2.127 -0.669 0.295", "Si 2.468 -2.316 0.305", "Si 2.938 0.470 1.227", "N -1.754 0.659 -1.398", "O 0.372 -0.807 -1.847", "O -4.011 -0.471 -0.298", "O -3.016 1.256 1.782", "H 0.002 0.549 1.733", "H 0.141 1.991 0.972", "H -1.703 -1.119 0.953", "H -1.296 -2.046 -0.347", "H 0.542 2.623 -1.139", "H 0.806 1.647 -2.438", "H 2.501 -2.914 -1.070", "H 1.434 -3.144 1.023", "H 3.771 -2.698 0.941", "H 2.967 1.819 0.572", "H 4.376 0.140 1.504", "H 2.354 0.742 2.584", "H -3.205 -0.107 -0.779", "H 1.839 1.614 -1.158", "H -2.050 1.616 -1.202", "H -1.755 0.544 -2.412", "H 1.314 -0.980 -1.692", "H -3.480 0.675 1.144", "H -4.774 -0.115 -0.778", "H -2.075 1.247 1.464", "H -0.217 -1.828 0.872"], "the products' complex": ["N -0.438 1.358 1.886", "Si -1.125 0.575 0.498", "N -2.490 -0.290 1.704", "N 0.182 1.596 -0.669", "N 2.188 -0.913 0.339", "Si 3.112 -1.302 -1.058", "Si 2.707 -0.543 1.936", "N -2.436 1.366 -0.380", "O -0.600 -0.848 -0.036", "O -2.792 -0.042 -2.824", "O -0.313 -1.321 -2.538", "H -0.602 1.014 2.828", "H 0.452 1.846 1.842", "H -3.048 0.352 2.276", "H -3.148 -0.850 1.155", "H 0.169 2.615 -0.565", "H 0.014 1.395 -1.659", "H 2.735 -2.621 -1.632", "H 4.548 -1.344 -0.676", "H 2.955 -0.298 -2.146", "H 2.772 0.917 2.226", "H 4.075 -1.086 2.143", "H 1.787 -1.147 2.934", "H -2.714 0.448 -1.963", "H 1.138 1.286 -0.475", "H -3.350 1.403 0.069", "H -2.243 2.294 -0.756", "H 1.146 -0.926 0.208", "H -0.410 -1.146 -1.529", "H -1.957 -0.561 -2.855", "H -0.279 -2.284 -2.629", "H -2.032 -0.942 2.347"], "saddle 4": ["N -1.528 0.116 0.485", "Si 0.185 0.077 0.213", "N 0.930 -0.159 -1.338", "N 0.447 1.840 0.290", "N 1.099 -0.609 1.562", "Si 2.736 -1.093 1.277", "Si 0.320 -0.729 3.102", "N -0.414 -2.249 -0.219", "O -0.768 0.988 -3.354", "O -0.916 3.215 -1.675", "O -2.956 -0.165 -2.001", "H -1.910 0.982 0.863", "H -2.005 -0.682 0.898", "H 1.653 0.513 -1.594", "H 1.202 -1.087 -1.651", "H 0.160 2.259 1.176", "H 1.418 2.124 0.144", "H 3.370 -1.465 2.565", "H 2.825 -2.263 0.363", "H 3.529 0.004 0.661", "H 1.311 -1.136 4.127", "H -0.276 0.571 3.511", "H -0.780 -1.731 3.099", "H 0.409 -2.833 -0.383", "H -1.028 -2.367 -1.029", "H -0.899 -2.662 0.580", "H -0.876 1.854 -2.897", "H -0.185 0.496 -2.724", "H -1.822 3.336 -1.353", "H -0.441 2.718 -0.935", "H -2.494 -0.068 -1.133", "H -2.296 0.203 -2.628"], "intermediate 3": ["N -1.565 0.093 0.479", "Si 0.149 -0.039 0.181", "N 0.939 -0.191 -1.368", "N 0.428 1.746 0.277", "N 1.093 -0.656 1.561", "Si 2.745 -1.076 1.289", "Si 0.326 -0.718 3.107", "N -0.388 -2.140 -0.209", "O -0.777 0.984 -3.358", "O -0.888 3.174 -1.643", "O -2.989 -0.133 -2.017", "H -1.904 0.977 0.854", "H -2.085 -0.677 0.894", "H 1.630 0.521 -1.602", "H 1.249 -1.092 -1.723", "H 0.145 2.146 1.173", "H 1.407 2.012 0.155", "H 3.383 -1.448 2.577", "H 2.882 -2.228 0.357", "H 3.515 0.052 0.697", "H 1.314 -1.118 4.138", "H -0.247 0.599 3.493", "H -0.793 -1.700 3.136", "H 0.436 -2.723 -0.375", "H -0.999 -2.251 -1.023", "H -0.876 -2.562 0.585", "H -0.871 1.843 -2.882", "H -0.193 0.475 -2.741", "H -1.793 3.307 -1.323", "H -0.423 2.647 -0.907", "H -2.532 -0.050 -1.144", "H -2.317 0.226 -2.637"], "saddle 5": ["N -0.288 -1.190 -1.094", "Si -0.862 -0.332 0.255", "N -0.606 1.371 0.119", "N -0.871 -1.225 1.698", "N 1.933 -0.167 0.946", "Si 2.780 0.175 -0.466", "Si 2.147 0.492 2.476", "N -2.713 -0.292 -0.045", "O -0.801 2.115 -2.580", "O 1.985 -2.908 1.105", "O -3.073 0.593 -2.734", "H 0.007 -0.689 -1.929", "H 0.290 -2.012 -0.941", "H 0.324 1.678 0.402", "H -1.299 1.973 0.568", "H -0.039 -1.327 2.270", "H -1.720 -1.302 2.255", "H 2.166 1.238 -1.330", "H 4.190 0.645 -0.248", "H 2.898 -1.015 -1.364", "H 1.432 1.793 2.712", "H 1.617 -0.421 3.538", "H 3.570 0.775 2.864", "H -2.927 0.052 -1.010", "H -3.232 0.305 0.611", "H -3.125 -1.230 0.025", "H -0.033 1.745 -3.042", "H -0.666 1.873 -1.621", "H 1.957 -1.898 1.054", "H 1.057 -3.171 1.188", "H -3.825 1.183 -2.892", "H -2.273 1.174 -2.791"], "intermediate 4": ["N 2.402 1.083 0.890", "Si 0.712 -0.052 0.870", "N 1.457 -1.043 2.066", "N -0.879 -1.304 0.943", "N 1.047 -0.543 -0.806", "Si 0.387 0.423 -2.077", "Si 2.030 -1.942 -1.057", "N -3.773 -0.597 -0.877", "O -0.219 1.237 1.038", "O 0.346 3.693 0.401", "O -2.869 1.396 0.970", "H 2.337 1.820 0.184", "H 3.265 0.565 0.698", "H 2.532 1.560 1.787", "H 0.994 -1.821 2.525", "H -1.353 -1.269 1.850", "H -0.656 -2.287 0.759", "H -1.098 0.461 -2.046", "H 0.863 1.831 -2.010", "H 0.804 -0.137 -3.388", "H 3.395 -1.781 -0.488", "H 2.169 -2.190 -2.515", "H 1.436 -3.158 -0.440", "H -3.947 -1.546 -0.537", "H -1.577 -1.025 0.249", "H -4.666 -0.252 -1.236", "H -3.152 -0.686 -1.686", "H -3.172 0.693 0.343", "H 0.147 2.727 0.641", "H 0.560 3.667 -0.543", "H -1.871 1.310 0.993", "H 2.351 -0.835 2.498"]}, "run_times": ["search by a learned potential (OrbMol-v2) plus a model of solvation (32 atoms): 1,107 s on 32 vCPUs (AMD EPYC).", "convergence of saddles, with the descents to their ends, by B3LYP-D4 in C-PCM water, in PySCF, 8 runs (32 atoms): 441 to 1,379 s each on 16 vCPUs (AMD EPYC, Intel Xeon).", "relaxation of the lowest candidates by B3LYP-D4 in C-PCM water, in PySCF, 6 runs (32 atoms): 260 to 638 s each on 16 vCPUs (AMD EPYC).", "vibrations by B3LYP-D4 in C-PCM water, in PySCF, 11 runs (32 atoms): 695 to 1,085 s each on 32 vCPUs (AMD EPYC, Intel Xeon).", "def2-TZVPD single points in PySCF, in four functionals in SMD water, and in ωB97M-V also in C-PCM and a vacuum, 18 runs (4 to 32 atoms): 14 to 1,467 s each on 4 vCPUs (AMD EPYC, Intel Xeon).", "search by a learned potential (OrbMol-v2) plus a model of solvation, 3 runs (13 to 19 atoms): 174 to 350 s each on 16 vCPUs (AMD EPYC).", "relaxation of the lowest candidates by B3LYP-D4 in C-PCM water, in PySCF (19 atoms): 196 s on 8 vCPUs (AMD EPYC).", "vibrations by B3LYP-D4 in C-PCM water, in PySCF (19 atoms): 234 s on 16 vCPUs (AMD EPYC).", "relaxation of the lowest candidates by B3LYP-D4 in C-PCM water, in PySCF, 4 runs (4 to 13 atoms): 19 to 99 s each on 4 vCPUs (AMD EPYC, Intel Xeon).", "vibrations by B3LYP-D4 in C-PCM water, in PySCF, 4 runs (4 to 13 atoms): 12 to 189 s each on 4 vCPUs (AMD EPYC).", "search by a learned potential (OrbMol-v2) plus a model of solvation, 2 runs (4 to 10 atoms): 14 to 133 s each on 4 vCPUs (AMD EPYC)."]}